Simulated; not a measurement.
{"formula": "LaPd6Si4", "space_group": "P-6m2", "property": "relaxed structure and formation energy", "method": {"name": "r²SCAN", "program": "dft", "known_error": "On alloys and other crystals with few anions or none in our tests, it missed measured formation enthalpies by 0.05 eV per atom and volumes by 1.5% on average. Its competing phases and elements may have used one too. Put on one zero, their energies agreed within 0.13 meV per atom in nine of ten, but about one magnetic run in fifty ended in another state."}, "notes": ["A learned potential took the relaxation's first steps, and DFT finished it. No distortion of lower symmetry was looked for, except any that an order of spins or orbitals brings, so the crystal may be unstable against one.", "The hull is built from a list of measured and predicted phases of these elements, in the same method. Most of those were relaxed by a learned potential and then loosely by DFT, which in a few left the potential's cell as it was.", "In our tests the cohesive energies of 22 transition metals missed by 0.4 eV per atom on average, and a compound carries its elements' errors in proportion.", "The states at the Fermi level are averaged over about 0.1 eV.", "A label such as Pd1 counts that element's sites, in the structure's order.", "The formation energy is relative to double hcp La, fcc Pd (ferromagnetic in r²SCAN, unlike the real metal; the moments lower that metal by about 10 meV per Pd atom) and diamond Si.", "Our list of phases has no other structure of this formula, so none was compared."], "structure": {"cell": {"a": 7.074, "c": 4}, "sites": [["La", "1a", 0, 0, 0], ["Pd", "3j", 0.5335, 0.4665, 0], ["Pd", "3k", 0.2001, 0.7999, 0.5], ["Si", "1c", "1/3", "2/3", 0], ["Si", "3k", 0.7993, 0.2007, 0.5]], "relaxed_in": "r²SCAN", "before_relaxation": {"source": "a calculated one from the Alexandria database", "space_group": "P-6m2", "cell": {"a": 7.13, "c": 4.015}, "sites": [["La", "1a", 0, 0, 0], ["Pd", "3j", 0.5338, 0.4662, 0], ["Pd", "3k", 0.1998, 0.8002, 0.5], ["Si", "1c", "1/3", "2/3", 0], ["Si", "3k", 0.8001, 0.1999, 0.5]]}}, "values": {"formation_energy_eV_per_atom": -0.789, "energy_above_hull_meV_per_atom": 19, "cohesive_energy_eV_per_atom": 5.08, "band_gap_eV": 0.0, "states_at_fermi_level_per_eV_per_atom": 0.4, "unenhanced_sommerfeld_coefficient_mJ_per_K2_per_mol_of_atoms": 0.94, "density_g_per_cm3": 8.52, "volume_Å3_per_atom": 15.76, "magnetic_order": "none", "dimensions_of_bonding": 3, "is_polar": false, "nearest_neighbours_Å": {"Pd–Si": 2.45, "La–Pd": 3.16}, "neighbours": {"La": "12 Pd (6 at 3.16 and 6 at 3.56 Å), 6 Si at 3.17 Å and 2 La at 4.00 Å", "Pd1": "5 Si (1 at 2.45 and 4 at 2.58 Å), 6 Pd (2 at 2.83 and 4 at 2.95 Å) and 2 La at 3.56 Å", "Pd2": "4 Si (2 at 2.46 and 2 at 2.58 Å), 6 Pd (2 at 2.83 and 4 at 2.95 Å) and 2 La at 3.16 Å", "Si1": "9 Pd (3 at 2.45 and 6 at 2.58 Å) [tricapped trigonal prism]", "Si2": "6 Pd (2 at 2.46 and 4 at 2.58 Å), 2 Si at 2.81 Å and 2 La at 3.17 Å"}, "lowest_mixture_of_other_formulas": [{"formula": "Pd2Si", "space_group": "P-62m", "share_of_atoms": 0.545, "formation_energy_eV_per_atom": -0.683, "structure_is_from": "the Materials Project"}, {"formula": "LaPd2Si2", "space_group": "I4/mmm", "share_of_atoms": 0.455, "formation_energy_eV_per_atom": -0.958, "structure_is_from": "the Materials Project"}], "energy_above_that_mixture_meV_per_atom": 19}, "notes_on_the_results": {"notes": ["The relaxed crystal is itself among the listed phases, one from Alexandria.", "No lower state came from starting with parallel spins."]}, "run_times": {"relaxation_and_ground_state": ["The learned potential PET-MAD, first guess at the structure, which DFT may not use (11 atoms): 11 s on 4 vCPUs (AMD EPYC).", "r²SCAN single point, 5 runs (11 atoms): from 13 s (225 k-points, light settings) to 28 s (637 k-points) on 4 vCPUs (AMD EPYC), summing to 1.7 min.", "r²SCAN relaxation, 2 runs (11 atoms): 11 s (270 k-points, 4 steps) and 15 s (637 k-points, 3 steps) on 16 vCPUs (AMD EPYC).", "r²SCAN single point with band energies (11 atoms, 360 k-points, bands at 134 k-points): 14 s on 16 vCPUs (AMD EPYC).", "Together these used 18 vCPU-minutes."]}}